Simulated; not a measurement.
{"formula": "ScFeRhSi2", "space_group": "I-4m2", "property": "relaxed structure and formation energy", "method": {"name": "r²SCAN", "program": "dft", "known_error": "On magnetic metals in our tests, it missed measured formation enthalpies by 0.08 eV per atom and volumes by 2% on average. Its competing phases and elements may have used any of our builds. Put on one zero, their energies agreed within 0.13 meV per atom in nine of ten, but about one magnetic run in fifty ended in another state."}, "notes": ["A learned potential took the relaxation's first steps, and DFT finished it. No distortion of lower symmetry was looked for, except any that an order of spins or orbitals brings, so the crystal may be unstable against one.", "The hull is built from a list of measured and predicted phases of these elements, in the same method. Most of those were relaxed by a learned potential and then loosely by DFT, which in a few left the potential's cell as it was.", "In our tests the cohesive energies of 22 transition metals missed by 0.4 eV per atom on average, and a compound carries its elements' errors in proportion.", "The states at the Fermi level are averaged over about 0.1 eV.", "The formation energy is relative to hcp Sc (ferromagnetic in r²SCAN, unlike the real metal; the moments lower that metal by about 40 meV per Sc atom), ferromagnetic bcc Fe, fcc Rh and diamond Si.", "Our list of phases has no other structure of this formula, so none was compared.", "r²SCAN puts the magnetic metals Cr, Fe and Co too low in energy beside many of their compounds, so one that has been made can seem unstable, most of all where that element is among its competing phases. In our tests, the formation energies of CoSb, Co₂P, Zr₂Co, HfCo₂, FeGe, FeSi and Cr₃Si lay about 0.1 to 0.2 eV per atom above measured ones, but those of Pt's alloys with Cr or Fe (CrPt₃, FePt, FePt₃ and Fe₃Pt) lay about as far below.", "r²SCAN can give a metal moments that are too large, or that the real one lacks, and can choose the wrong order."], "caution": "Some of these results are doubtful; see the notes after them.", "structure": {"cell": {"a": 3.93, "c": 9.568}, "sites": [["Sc", "2a", 0, 0, 0], ["Fe", "2c", 0, 0.5, 0.25], ["Rh", "2d", 0, 0.5, 0.75], ["Si", "4e", 0, 0, 0.3764]], "relaxed_in": "r²SCAN", "before_relaxation": {"source": "a calculated one from the Alexandria database", "space_group": "I-4m2", "cell": {"a": 3.952, "c": 9.527}, "sites": [["Sc", "2a", 0, 0, 0], ["Fe", "2c", 0, 0.5, 0.25], ["Rh", "2d", 0, 0.5, 0.75], ["Si", "4e", 0, 0, 0.3755]]}}, "values": {"formation_energy_eV_per_atom": -0.764, "energy_above_hull_meV_per_atom": 64, "cohesive_energy_eV_per_atom": 5.46, "band_gap_eV": 0.0, "states_at_fermi_level_per_eV_per_atom": 0.43, "unenhanced_sommerfeld_coefficient_mJ_per_K2_per_mol_of_atoms": 1.01, "density_g_per_cm3": 5.84, "volume_Å3_per_atom": 14.78, "magnetic_order": "antiferromagnetic", "kind_of_order_is_decided_in_this_method": true, "net_moment_μB_per_formula_unit": 0.0, "dimensions_of_bonding": 3, "is_polar": false, "nearest_neighbours_Å": {"Fe–Si": 2.31, "Rh–Si": 2.31, "Sc–Si": 3.02}, "neighbours": {"Sc": "8 Si at 3.02 Å, 4 Fe at 3.10 Å and 4 Rh at 3.10 Å", "Fe": "4 Si at 2.31 Å, 4 Rh at 2.78 Å and 4 Sc at 3.10 Å [distorted cuboctahedron]", "Rh": "4 Si at 2.31 Å, 4 Fe at 2.78 Å and 4 Sc at 3.10 Å [distorted cuboctahedron]", "Si": "2 Fe at 2.31 Å, 2 Rh at 2.31 Å, 1 Si at 2.36 Å and 4 Sc at 3.02 Å"}, "shortest_distances_of_other_pairs_Å": {"Sc–Sc": 3.93, "Fe–Fe": 3.93, "Rh–Rh": 3.93}, "lowest_mixture_of_other_formulas": [{"formula": "ScFe2Si2", "space_group": "Pbcm", "share_of_atoms": 0.5, "formation_energy_eV_per_atom": -0.567, "structure_is_from": "the Materials Project"}, {"formula": "ScRh2Si2", "space_group": "I4/mmm", "share_of_atoms": 0.5, "formation_energy_eV_per_atom": -1.088, "structure_is_by_analogy": true}], "energy_above_that_mixture_meV_per_atom": 64}, "notes_on_the_results": {"notes": ["In its magnetic order, a distortion strains the crystal by up to 0.2% and shifts atoms by up to 0.02 Å, which is averaged out in the structure that is given."]}, "run_times": {"relaxation_and_ground_state": ["The learned potential PET-OMat, first guess at the structure, which DFT may not use (5 atoms): 10 s on 4 vCPUs (AMD EPYC).", "r²SCAN single point, 12 runs: from 8 s (5 atoms, 512 k-points, light settings) to 26 s (10 atoms, 216 k-points, spin-polarised, light settings) on 4 vCPUs (AMD EPYC), summing to 2.6 min.", "r²SCAN single point, 2 runs (10 atoms, spin-polarised): 15 s (256 k-points, light settings) and 24 s (600 k-points) on 16 vCPUs (AMD EPYC).", "r²SCAN relaxation, 6 runs (5 atoms, 512 k-points, spin-polarised): from 24 s (5 steps) to 43 s (10 steps) on 4 vCPUs (AMD EPYC), summing to 3.2 min.", "r²SCAN relaxation (10 atoms, 240 k-points, spin-polarised, 10 steps): 57 s on 16 vCPUs (AMD EPYC).", "r²SCAN single point with band energies (10 atoms, 600 k-points, bands at 424 k-points, spin-polarised): 59 s on 16 vCPUs (AMD EPYC).", "Together these used 65 vCPU-minutes."]}}